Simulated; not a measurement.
{"formula": "Fe3Ge", "space_group": "P6_3/mmc", "property": "phonon spectrum", "method": {"name": "harmonic phonons by finite displacements in r²SCAN", "program": "The DFT code for the forces and phonopy 4.13 for the interpolation, with our own scripts for the force constants and sums", "known_error": "In our tests on crystals that r²SCAN makes magnetic metals, the highest optical frequency at Γ, without any longitudinal shift, was typically 4% from the measured one and at worst 19% (12 crystals), but it gave a stable ferromagnet (hcp Co) a large imaginary mode in two programs."}, "notes": ["The force constants are from frozen waves at 12 distinct wavevectors, on a superlattice that is at least 16 Å across.", "The electrons are smeared by 0.15 eV, which weakens any anomaly that comes from the Fermi surface.", "The sums over the modes are given whether or not the crystal survives to each temperature, and leave out anharmonicity, thermal expansion, the electrons' part and the spins' part.", "The k-points can move a metal's low modes far: in our tests a denser mesh raised one by half in one metal, and made a large imaginary one real in another.", "An instability that the Fermi surface causes between the calculated wavevectors could be missed, as could a weak one to a uniform strain.", "The Debye temperature is that of a Debye spectrum with the same mean frequency, and can lie far from the usual one, which rests on the sound waves.", "The dispersion's lines are in the reciprocal axes of the conventional cell, and run from Γ up to the wave that doubles the primitive cell. A point with * is interpolated, which is least sure for the lowest branches, and can make a real mode imaginary.", "The remaining notes are on the crystal's structure and ground state.", "A real form can lie above another if it is made at high pressure or temperature. DFT can also misrank two forms, as r²SCAN puts rutile above anatase, and hcp Co above bcc.", "r²SCAN puts the magnetic metals Cr, Fe and Co too low in energy beside many of their compounds, so one that has been made can seem unstable, most of all where that element is among its competing phases.", "r²SCAN can give a metal moments that are too large, or that the real one lacks, and can choose the wrong order."], "values": {"has_imaginary_modes": false, "highest_frequency_cm-1": 292, "optical_frequencies_at_gamma_cm-1": [120, 120, 132, 132, 137, 146, 146, 170, 190, 190, 196, 202, 214, 224, 224, 261, 261, 262, 279, 279, 292], "frequencies_at_zone_boundary_cm-1": {"M": [76, 78, 96, 104, 124, 149, 149, 156, 168, 169, 179, 183, 189, 212, 213, 217, 225, 231, 231, 254, 254, 255, 258, 268], "A": [80, 80, 80, 80, 154, 154, 161, 161, 161, 161, 176, 176, 176, 176, 201, 201, 206, 206, 257, 257, 290, 290, 290, 290], "L": [111, 111, 129, 129, 143, 143, 162, 162, 162, 162, 163, 163, 184, 184, 203, 203, 210, 210, 249, 249, 256, 256, 279, 279]}, "dispersion_cm-1": {"(ζ, 0, 0)": {"ζ = 0": [0, 0, 0, 120, 120, 132, 132, 137, 146, 146, 170, 190, 190, 196, 202, 214, 224, 224, 261, 261, 261, 279, 279, 292], "ζ = 1/8*": [20, 26, 49, 116, 124, 129, 134, 135, 145, 148, 169, 190, 191, 199, 202, 218, 223, 228, 257, 260, 261, 274, 276, 290], "ζ = 1/4": [40, 53, 97, 106, 121, 129, 134, 144, 147, 156, 166, 191, 193, 204, 206, 221, 223, 237, 247, 258, 259, 262, 269, 284], "ζ = 3/8*": [59, 79, 92, 113, 125, 137, 144, 147, 162, 166, 169, 185, 196, 210, 211, 218, 224, 236, 243, 248, 255, 256, 262, 274], "ζ = 1/2": [76, 78, 96, 104, 124, 149, 149, 156, 168, 169, 179, 183, 189, 212, 213, 217, 225, 231, 231, 254, 254, 255, 258, 268]}, "(ζ, ζ, 0)": {"ζ = 0": [0, 0, 0, 120, 120, 132, 132, 137, 146, 146, 170, 190, 190, 196, 202, 214, 224, 224, 261, 261, 261, 279, 279, 292], "ζ = 1/6*": [46, 60, 106, 107, 117, 122, 144, 147, 148, 152, 173, 186, 195, 204, 207, 224, 226, 239, 245, 255, 258, 258, 266, 281], "ζ = 1/4": [68, 89, 96, 105, 109, 141, 143, 156, 162, 167, 172, 190, 196, 197, 215, 225, 235, 236, 239, 246, 248, 252, 258, 270], "ζ = 1/3*": [85, 92, 92, 105, 105, 136, 152, 153, 153, 181, 181, 193, 193, 200, 215, 228, 232, 232, 245, 245, 245, 245, 258, 263], "ζ = 1/2": [76, 78, 96, 104, 124, 149, 149, 156, 168, 169, 179, 183, 189, 212, 213, 217, 225, 231, 231, 254, 254, 255, 258, 268]}, "(0, 0, ζ)": {"ζ = 0": [0, 0, 0, 120, 120, 132, 132, 137, 146, 146, 170, 190, 190, 196, 202, 214, 224, 224, 261, 261, 261, 279, 279, 292], "ζ = 1/8*": [22, 22, 58, 126, 126, 127, 127, 137, 145, 145, 173, 188, 188, 191, 203, 216, 222, 222, 263, 264, 264, 281, 281, 287], "ζ = 1/4": [44, 44, 113, 114, 114, 138, 139, 139, 146, 146, 180, 181, 181, 182, 205, 212, 212, 223, 265, 271, 273, 273, 287, 287], "ζ = 3/8*": [64, 64, 97, 97, 144, 152, 152, 154, 154, 158, 172, 173, 173, 192, 196, 196, 205, 232, 250, 264, 283, 283, 291, 291], "ζ = 1/2": [80, 80, 80, 80, 154, 154, 161, 161, 161, 161, 176, 176, 176, 176, 201, 201, 206, 206, 257, 257, 290, 290, 290, 290]}}, "density_of_states": {"bin_width_cm-1": 20, "percent_of_modes": [0, 0, 1, 2, 5, 7, 8, 14, 11, 11, 11, 5, 11, 11, 2]}, "mean_frequency_cm-1": 185, "mean_frequency_by_element_cm-1": {"Fe": 189, "Ge": 174}, "debye_temperature_of_the_mean_frequency_K": 355, "widest_gap_cm-1": 0, "zero_point_energy_meV_per_atom": 34.4, "vibrational_free_energy_meV_per_atom": {"50 K": 34, "100 K": 32, "200 K": 16, "298 K": -11, "600 K": -134, "1000 K": -357}, "vibrational_entropy_J_per_K_mol_atoms": {"50 K": 1.9, "100 K": 8.5, "200 K": 21.2, "298 K": 30.2, "600 K": 46.9, "1000 K": 59.5}, "isochoric_heat_capacity_J_per_K_mol_atoms": {"50 K": 5.1, "100 K": 14.4, "200 K": 21.4, "298 K": 23.2, "600 K": 24.5, "1000 K": 24.8}, "isochoric_specific_heat_at_298_K_J_per_g_K": 0.387, "mean_on_site_force_constant_N_per_m": {"Fe": 129, "Ge": 142}, "rms_displacement_along_one_axis_at_298_K_Å": {"Fe": 0.079, "Ge": 0.074}, "rms_displacement_along_one_axis_at_0_K_Å": {"Fe": 0.043, "Ge": 0.039}, "rms_displacement_by_axis_at_298_K_Å": {"Fe": {"c": 0.08, "perpendicular to c": 0.079}, "Ge": {"c": 0.078, "perpendicular to c": 0.071}}}, "structure": {"cell": {"a": 5.175, "c": 4.231}, "sites": [["Fe", "6h", 0.8392, 0.6784, 0.25], ["Ge", "2c", "1/3", "2/3", 0.25]], "relaxed_in": "r²SCAN", "starting_structure": "a measured one from the Crystallography Open Database"}, "ground_state": {"method": "r²SCAN", "program": "dft", "energy_above_hull_meV_per_atom": 37, "magnetic_order": "ferromagnetic"}, "notes_on_the_results": {"notes": ["The zone's boundary is listed only where a wave doubles the cell. The softest mode there has 54% of its kinetic energy on Fe and 46% on Ge, and moves the atoms mostly along c. Ge moves furthest.", "The spectrum has no gap wider than 6 cm⁻¹.", "The forces are those of its calculated ferromagnetic order at 0 K.", "The remaining notes are on the crystal's structure and ground state.", "The crystal lies 37 meV per atom above another structure of this formula, one from the Materials Project in space group Pm-3m."]}, "run_times": {"this_property": ["r²SCAN single point, 50 runs (spin-polarised): from 13 s (8 atoms, 12×12×12 k-mesh) to 14 min (32 atoms, 432 k-points) on 16 vCPUs, summing to 5.5 h.", "phonopy, phonon spectrum and thermal properties from given force constants (8 atoms): 3 s on 4 vCPUs (AMD EPYC).", "phonopy, phonon density of states from given force constants (8 atoms): 3 s on 4 vCPUs (AMD EPYC).", "phonopy, phonon dispersion from given force constants (8 atoms): 2 s on 4 vCPUs (AMD EPYC).", "Together these used 87 vCPU-hours."]}}